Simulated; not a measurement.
{"formula": "BaLa2In2Se7", "space_group": "Pbam", "property": "relaxed structure and ground state", "method": {"name": "r²SCAN", "program": "VASP 6.6.1", "in_general": "The crystal is relaxed with density functional theory in VASP, a plane-wave PAW code, using r²SCAN, a meta-GGA functional, with spin. DFT starts from a learned potential's guess (PET-MAD or PET-OMat) where that lies near the starting structure, and from the starting structure too where the guess goes far. A few collinear magnetic orders are tried wherever a moment survives, and the relaxation keeps the starting symmetry unless such an order lowers it. All this is at 0 K, for perfectly ordered crystals, without zero-point energy, spin–orbit coupling, a Hubbard U or long-range dispersion forces. VASP gives the energies, forces and stresses, and our own optimiser moves the atoms and the cell, with the stress corrected for the finite cutoff."}, "structure": {"cell": {"a": 12.23, "b": 13.062, "c": 4.223}, "sites": [["Ba", "2a", 0, 0, 0], ["La", "4g", 0.1176, 0.3567, 0], ["In", "4h", 0.2137, 0.6209, 0.5], ["Se", "2d", 0, 0.5, 0.5], ["Se", "4g", 0.1412, 0.7157, 0], ["Se", "4h", 0.081, 0.1945, 0.5], ["Se", "4h", 0.2121, 0.9354, 0.5]], "relaxed_in": "r²SCAN", "starting_structure": "a calculated one from the Open Quantum Materials Database", "before_relaxation": {"space_group": "Pbam", "cell": {"a": 12.231, "b": 13.044, "c": 4.237}, "sites": [["Ba", "2a", 0, 0, 0], ["La", "4g", 0.117, 0.3579, 0], ["In", "4h", 0.215, 0.6214, 0.5], ["Se", "2d", 0, 0.5, 0.5], ["Se", "4g", 0.1415, 0.7184, 0], ["Se", "4h", 0.0779, 0.1959, 0.5], ["Se", "4h", 0.2113, 0.9338, 0.5]]}}, "values": {"volume_Å3_per_atom": 28.1, "density_g_per_cm3": 5.9, "formation_energy_eV_per_atom": -1.714, "cohesive_energy_eV_per_atom": 4.42, "band_gap_eV": 1.22, "least_direct_gap_eV": 1.22, "magnetic_order": "none"}, "notes_on_the_results": {"notes": ["Relaxed BaLa₂In₂Se₇: space group Pbam, 24 atoms in the primitive cell, 28.10 Å³ per atom, 5.90 g/cm³", "Neighbours: Ba has 10 Se (8 at 3.45 and 2 at 4.10 Å). La has 8 Se at 3.02 to 3.48 Å. In has 5 Se (4 at 2.59 to 2.69 and 1 at 3.05 Å). Se1 has 2 In at 3.05 Å and 4 La at 3.17 Å. Se2 has 2 In at 2.60 Å (108° apart), 2 La at 3.30 and 3.48 Å and 1 Ba at 4.10 Å. Se3 and Se4 have 1 In at 2.59 to 2.69 Å, 2 La at 3.02 to 3.14 Å and 2 Ba at 3.45 Å.", "Formation energy: −1.714 eV per atom, from bcc Ba (space group Im-3m), double hcp La (space group P6_3/mmc), tetragonal In (space group I4/mmm) and trigonal Se (space group P3_121).", "Magnetism: no moments survive from a start with parallel spins.", "Band gap (r²SCAN): 1.22 eV, direct, at Γ."]}, "run_times": {"this_calculation": ["The learned potential PET-MAD, first guess at the structure, which DFT may not use (24 atoms): 11 s on 4 vCPUs (AMD EPYC).", "VASP, r²SCAN single point (24 atoms, 8 k-points, spin-polarised, light settings): 24 min on 4 vCPUs (AMD EPYC).", "VASP, r²SCAN single point (24 atoms, 32 k-points): 13 min on 16 vCPUs (AMD EPYC).", "The learned potential PET-OMat, finite-difference Hessian to precondition DFT's relaxation (24 atoms): 14 s on 4 vCPUs (AMD EPYC).", "VASP, r²SCAN relaxation (24 atoms, 8 k-points, 4 steps): 16 min on 16 vCPUs (AMD EPYC).", "VASP, r²SCAN single point with band energies (24 atoms, 20 k-points, bands at 58 k-points): 53 min on 16 vCPUs (AMD EPYC).", "Together these used 24 vCPU-hours."]}}